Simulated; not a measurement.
{"material": "amorphous Si₁₂Te₄₉Se₃₉", "nominal_atomic_percent": {"Se": 39.0, "Si": 12.0, "Te": 49.0}, "how_its_cells_were_made": "A learned potential (a NEP) cooled 6 melts of about 100 atoms (starting temperature 1200 K) at 0.7 K/ps, under 0.3 GPa, and another, PET-MAD, annealed them. VASP, in r²SCAN+rVV10 without spin, then relaxed each glass's atoms and volume at 0 K. The melts were cooled under a load, which was chosen to bring six trial glasses near their measured densities. So fast a quench leaves more disorder than a real glass has, and the composition may really crystallise or unmix.", "cell": "Number 4 of 6. One cell's values scatter about the glass's.", "atoms_in_the_cell": {"Se": 39, "Si": 12, "Te": 49}, "structure": {"method": "A learned potential's quench, last relaxed in r²SCAN+rVV10 by our DFT code.", "cubic_cell_side_angstrom": 14.931, "positions_angstrom": {"Se": [[3.55, 3.48, 3.16], [4.49, 14.76, 8.83], [10.2, 0.26, 0.9], [6.91, 5.98, 3.82], [11.61, 1.8, 3.9], [0.24, 3.0, 6.45], [14.45, 5.69, 13.22], [5.66, 9.14, 1.6], [8.11, 12.3, 1.89], [0.14, 2.09, 13.79], [7.87, 8.07, 8.31], [14.21, 4.32, 9.93], [3.06, 0.32, 0.74], [3.56, 0.31, 11.96], [4.5, 8.86, 9.75], [6.13, 2.1, 13.87], [9.85, 14.44, 12.24], [5.46, 5.28, 9.24], [2.69, 2.98, 9.25], [13.84, 14.74, 1.55], [1.9, 6.09, 7.79], [11.56, 13.03, 3.85], [4.7, 7.76, 6.39], [12.39, 3.65, 0.66], [6.41, 0.84, 2.4], [7.61, 9.67, 4.41], [5.56, 11.4, 7.19], [2.95, 7.27, 2.67], [2.54, 6.07, 11.44], [5.89, 13.5, 14.37], [1.99, 10.16, 7.46], [8.56, 2.45, 5.33], [8.55, 5.02, 13.35], [8.88, 7.46, 1.38], [4.84, 12.4, 3.09], [14.42, 7.93, 10.09], [10.74, 5.24, 3.81], [8.83, 3.51, 1.53], [12.12, 7.43, 0.56]], "Si": [[3.19, 5.2, 9.42], [4.2, 9.65, 7.62], [6.24, 13.65, 1.72], [11.8, 14.9, 2.54], [0.24, 6.03, 11.11], [5.67, 7.41, 8.43], [4.59, 0.42, 14.03], [8.82, 5.52, 2.61], [0.91, 4.09, 8.33], [6.54, 10.91, 2.8], [10.98, 3.43, 2.39], [7.24, 8.04, 2.85]], "Te": [[12.25, 7.15, 12.94], [4.41, 3.84, 12.96], [2.45, 13.65, 6.1], [5.82, 0.94, 10.78], [0.57, 1.08, 3.45], [9.63, 4.82, 9.54], [6.99, 12.1, 11.11], [8.32, 5.33, 7.12], [3.05, 1.36, 5.04], [14.14, 10.24, 4.65], [12.26, 11.24, 1.26], [7.74, 10.81, 8.68], [0.78, 14.17, 8.56], [9.41, 1.78, 10.92], [6.65, 2.93, 7.05], [11.28, 10.25, 7.05], [5.25, 6.01, 14.4], [10.28, 13.67, 6.13], [1.92, 9.97, 4.89], [3.69, 10.82, 13.27], [6.47, 10.03, 12.81], [14.44, 4.48, 2.14], [8.28, 6.59, 11.29], [9.78, 9.14, 12.79], [12.96, 4.25, 6.22], [0.73, 13.3, 3.94], [11.8, 0.14, 13.77], [2.68, 6.81, 0.19], [8.29, 14.16, 8.49], [11.61, 2.62, 8.05], [12.25, 12.39, 10.37], [12.46, 0.07, 7.4], [14.5, 7.63, 1.32], [13.77, 10.97, 12.56], [1.74, 2.68, 0.9], [13.07, 7.7, 4.51], [0.59, 14.59, 13.19], [1.97, 5.29, 3.99], [13.96, 0.0, 10.9], [6.18, 14.82, 6.86], [10.88, 11.59, 13.83], [10.55, 9.87, 9.99], [1.07, 9.61, 11.38], [8.23, 0.18, 4.28], [2.83, 12.12, 11.1], [14.78, 10.46, 0.45], [13.71, 11.85, 7.96], [12.1, 7.61, 7.14], [10.52, 3.56, 12.73]]}}, "density": {"method": "The volume that VASP's r²SCAN+rVV10 gave after the learned potential's quench.", "known_error": "It was about 4% under the measured density in 32 chalcogenide glasses and films.", "g_per_cm3": 4.82}, "thermal_conductivity": {"method": "Calculated by the harmonic theory of Allen and Feldman, in r²SCAN+rVV10 without spin, by our plane-wave PAW DFT code. That relaxed the cell's atoms again at its volume, to 0.003 eV/Å, and found its force constants by perturbation theory, at 300 eV and Γ. They were interpolated to 4×4×4 wavevectors. The long-ranged forces of the Born charges are left out in this cell, where the filled and empty levels at that k-point, which may be a defect's, lie within 0.5 eV, and the levels there are smeared by 0.05 eV. A mode's diffusivity sums its couplings to the others by the heat flux, and we gave that sum's delta function a Gaussian's standard deviation of 0.32 meV, which is four spacings of the lower half of the modes. The modes have Bose–Einstein statistics, and the structure is frozen at every temperature. Anharmonicity, the long free paths of sound waves, any electrons' heat and a film's interfaces are left out.", "known_error": "It usually reads low, and it failed its check on changes. For about 35 chalcogenide glasses and films at room temperature, it gave a median of about 0.75 of the measured value, and 0.6 to 1.15 for eight in ten. Most bulk selenides read about 0.7, as did Ge₂Sb₂Te₅, the best-measured film, while one laboratory's films and two Te-rich glasses mostly read high. It followed the changes among bulk Ge–Ga–Se glasses, but among like tellurides it did worse than assuming none. Other temperatures are unchecked, and many such glasses soften or crystallise below 600 K.", "at_300_k_w_per_m_k": 0.133, "along_x_y_and_z_at_300_k_w_per_m_k": [0.12, 0.151, 0.128], "by_temperature_w_per_m_k": {"100 K": 0.124, "150 K": 0.129, "200 K": 0.131, "250 K": 0.132, "300 K": 0.133, "400 K": 0.134, "500 K": 0.134, "600 K": 0.134}}, "run_times": ["r²SCAN+rVV10 relaxation, perturbation theory and Allen–Feldman sums in our DFT code (100 atoms): 3,026 s on 16 vCPUs (AMD EPYC)."]}